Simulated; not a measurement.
{"formula": "C6H12N2S4", "space_group": "C2/m", "property": "band gap", "method": {"name": "HSE06, without phonons or spin–orbit coupling, but for the values that name the coupling", "program": "dft", "known_error": ""}, "notes": ["Coordinates of k are in the reciprocal axes of the conventional cell."], "values": {"band_gap_eV": 3.26, "gap_type": "indirect", "valence_top_at": "Γ", "conduction_bottom_at": "zone-boundary point k = (1, 0, 0)", "least_direct_gap_eV": 3.55, "least_direct_gap_at": "zone-boundary point k = (1, 0, 0)", "band_gap_with_spin_orbit_eV": 3.26}, "structure": {"cell": {"a": 10.431, "b": 6.857, "c": 8.105, "beta": 116.65}, "sites": [["C", "4i", 0.1355, 0, 0.4192], ["C", "4i", 0.2587, 0, 0.922], ["C", "4i", 0.3456, 0, 0.3021], ["H", "4i", 0.0195, 0, 0.3687], ["H", "4i", 0.3008, 0, 0.8209], ["H", "8j", 0.1808, 0.131, 0.5005], ["H", "8j", 0.1939, 0.1304, 0.9036], ["N", "4i", 0.4276, 0, 0.4781], ["S", "4i", 0.1597, 0, 0.2131], ["S", "4i", 0.4171, 0, 0.142]], "relaxed_in": "r²SCAN+rVV10", "starting_structure": "a measured one from the Crystallography Open Database"}, "ground_state": {"method": "r²SCAN+rVV10", "program": "dft", "energy_above_hull_meV_per_atom": 213, "band_gap_eV": 2.51, "magnetic_order": "none"}, "notes_on_the_results": {"notes": ["Spin–orbit coupling doesn't change the gap in r²SCAN on this structure, and so is taken not to change HSE06's.", "The remaining notes are on the crystal's structure and ground state.", "Its volume ends 8% smaller than in the measured structure from which it began. The calculation leaves out thermal and zero-point expansion."]}, "run_times": {"this_property": ["HSE06 single point with band energies (24 atoms, 45 k-points, bands at 5 k-points): 15 s on 16 vCPUs (AMD EPYC).", "r²SCAN single point (24 atoms, 45 k-points): 8 s on 4 vCPUs (AMD EPYC).", "r²SCAN single point (24 atoms, 144 k-points): 6 s on 16 vCPUs (AMD EPYC).", "r²SCAN single point with band energies (24 atoms, 45 k-points, bands at 79 k-points): 8 s on 16 vCPUs (AMD EPYC).", "r²SCAN single point with band energies (24 atoms, 45 k-points, bands at 10 k-points): 8 s on 4 vCPUs (AMD EPYC).", "r²SCAN+SOC single point with band energies (24 atoms, 45 k-points, with a search for the band edges over many further k-points): 12 s on 16 vCPUs (AMD EPYC).", "Together these used 12 vCPU-minutes.", "Of these, the runs added for a study of the band edges with spin–orbit coupling (methods run: r²SCAN, r²SCAN+SOC) used 8.0 vCPU-minutes.", "A calculation may also rest on runs that weren't added for it."]}}